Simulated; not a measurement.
{"formula": "Ra3Am2O7", "space_group": "I4/mmm", "property": "magnetic ground state among collinear orders", "method": {"name": "r²SCAN", "program": "dft", "known_error": "On compounds of Ce, Yb and the actinides in our tests, it told rightly whether a magnet has a net moment or is an antiferromagnet in 29 of 41, and gave moments to 30 of 43 that have no magnetic order."}, "notes": ["The moments are spins alone, and a site's is that within a sphere whose radius is about 0.4 of its atom's shortest bond.", "A label such as O2 counts that element's sites, in the structure's order.", "The values with spin–orbit coupling rest on a further run, with no atom moved and the spins started along c. All the others leave it out.", "Nearly all the compounds of Am and Ra from which the hull is built are copies of like elements' compounds, so a missing competing phase is likelier than usual.", "A partly filled 5f shell has several states in r²SCAN, and a calculation can end in one that is up to 0.1 eV per atom above the lowest, with another gap and another ranking of the magnetic orders. In our tests against measurement, r²SCAN bound trivalent americium too weakly, by about 0.8 eV for each Am atom, and tetravalent by 0.4. So it can make americium divalent where it really isn't.", "The moments on americium are the spins alone, without the orbital moment, which opposes the spin and is usually as large or larger. The real moments on americium, and their order, may be quite different, or they may vanish.", "r²SCAN can give a metal moments that are too large, or that the real one lacks, and can choose the wrong order."], "caution": "Some of these results are doubtful; see the notes after them.", "values": {"magnetic_order": "antiferromagnetic", "kind_of_order_is_decided_in_this_method": true, "net_moment_μB_per_formula_unit": 0.0, "site_moments_μB": {"Am": [4.68, -4.68], "O2": [0.08, -0.08], "O3": [0.11, -0.11]}, "with_spin_orbit": {"sizes_of_spin_moments_μB": {"Am": 4.46}}, "without_it_on_the_same_k_points": {"sizes_of_spin_moments_μB": {"Am": 4.68}}, "list_of_orders": [{"order": "spins opposed in all of the Am–Am pairs at 4.42 Å, none at 4.44 Å and none at 7.54 Å", "energy_meV_per_magnetic_atom": -19.2}, {"order": "the ground state's order (spins opposed in all of the Am–Am pairs at 4.42 Å, none at 4.44 Å and all at 7.54 Å)", "energy_meV_per_magnetic_atom": -19.2}, {"order": "spins opposed in none of the Am–Am pairs at 4.42 Å, none at 4.44 Å and all at 7.54 Å", "energy_meV_per_magnetic_atom": 0.0}, {"order": "parallel spins", "energy_meV_per_magnetic_atom": 0}, {"order": "spins opposed in all of the Am–Am pairs at 4.42 Å, all at 4.44 Å and half at 7.54 Å", "energy_meV_per_magnetic_atom": 147}]}, "structure": {"cell": {"a": 4.443, "c": 22.566}, "sites": [["Ra", "2a", 0, 0, 0], ["Ra", "4e", 0, 0, 0.1858], ["Am", "4e", 0, 0, 0.402], ["O", "2b", 0, 0, 0.5], ["O", "4e", 0, 0, 0.305], ["O", "8g", 0, 0.5, 0.0974]], "relaxed_in": "r²SCAN", "starting_structure": "a guess, made by putting other elements into another crystal's structure, with its cell estimated from like compounds, by learned potentials and a fit to DFT's volumes"}, "ground_state": {"method": "r²SCAN", "program": "dft", "energy_above_hull_meV_per_atom": 4}, "notes_on_the_results": {"notes": ["By their coarse meshes of k-points, the list's energies can be several meV off.", "Spins are opposed in all of the Am–Am pairs at 4.42 Å and in none at 4.44 Å. The spins form alternating (001) layers, 4.4 to 6.9 Å apart. The pairs that O bridges at over 140° are Am–O–Am at 4.42 Å (180°), all opposed; and Am–O–Am at 4.44 Å (179°), all parallel.", "This is the lowest state found from eight collinear starts. The list's distances and energies, per Am, are from rougher runs with fewer k-points, on the structure relaxed from parallel spins. With the full k-points, and relaxed only where that promised a gain, this state lies 19.0 meV per Am below parallel spins. Relaxing this order promised next to no gain, so its structure is the one to which the parallel start relaxed. The list leaves out further states, from +49 up.", "r²SCAN puts the filled 5f levels of americium too high and the empty ones too low, which can close a gap. Such salts are usually insulators, so the real crystal may well have a gap."]}}